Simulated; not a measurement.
{"formula": "YPt3Ga2", "space_group": "P6/mmm", "property": "optical response and colour of a metal", "method": {"name": "r²SCAN", "program": "dft", "known_error": "In our tests on 21 metals, its reflectance near 633 nm missed the measured one by 4 percentage points in the median, but by 19 to 28 in copper, TiN and AuAl₂, and in an earlier test by 38 in VN."}, "notes": ["The spectrum is that of independent particles, without local fields or spin–orbit coupling. The free electrons' damping isn't calculated, but taken as 0.1 eV. The transitions between bands are smeared by 0.1 eV, and their lifetimes, which would smooth peaks and dips, are left out.", "A reflectance is a flat surface's at normal incidence, and the colour is that of its mirror reflection in daylight. They and ε are means over polarisations. The film is free-standing and has that mean ε, and the sunlight is AM1.5G. The sphere is far smaller than the wavelength, and a value for a range is a mean over photon energy.", "The lowest plasmon is taken as the first energy at which ε₁ rises through zero with an ε₂ under 2, or under 5 if that zero is sharp. The strongest peak of energy loss can lie far higher. Over 8 eV ε₁ often grazes zero, so the plasmon can be many eV wide, and another zero could have counted. Its energy hasn't been tested against measurement."], "values": {"unscreened_plasma_energy_of_free_electrons_eV": 5.9, "least_unscreened_plasma_energy_over_polarisations_eV": 3.69, "polarisation_of_plasmon_and_onset": "along c", "lowest_plasmon_eV": 14.15, "interband_onset_eV": null, "reflectance_percent": {"450 nm": 46, "550 nm": 57, "633 nm": 57, "650 nm": 57}, "permittivity_at_633_nm": {"ε1": -0.51, "ε2": 12}, "interband_ε2": {"0.5 eV": 19, "0.75 eV": 37, "1 eV": 30, "1.25 eV": 20, "1.5 eV": 16, "2 eV": 12, "3 eV": 8.4, "5 eV": 8.5}, "plasmonic_quality_−ε1/ε2_at_633_nm": 0.04, "colour_CIELAB": {"L*": 80, "a*": -5, "b*": 10, "C*": 11}, "sunlight_absorbed_by_an_opaque_piece_percent": 39, "daylight_through_a_10_nm_film_percent": 31, "width_of_hyperbolic_range_eV": 0.0, "absorption_of_a_small_sphere_in_water_um2_per_um3": {"400 to 700 nm": 22, "700 to 1350 nm": 5.0}, "mean_interband_ε2_from_800_to_2500_nm": 25}, "structure": {"cell": {"a": 5.516, "c": 3.995}, "sites": [["Y", "1a", 0, 0, 0], ["Pt", "3g", 0.5, 0, 0.5], ["Ga", "2c", "1/3", "2/3", 0]], "relaxed_in": "r²SCAN", "starting_structure": "a calculated one from the Alexandria database"}, "ground_state": {"method": "r²SCAN", "program": "dft", "energy_above_hull_meV_per_atom": 60, "magnetic_order": "none"}, "notes_on_the_results": {"notes": ["The free electrons' plasma energy is 5.90 eV (3.7 across c and 8.8 along c). The plasmon is given for light polarised along c, where the crystal conducts best. That polarisation's ε₁ first rises through zero at 3.11 eV, but with an ε₂ of 5.9 that is too damped to count as a plasmon. The lowest zero that is sharp, or has little loss, is the plasmon at 14.15 eV.", "Up to 8 eV, the mean ε₂ of the transitions between bands has local peaks of 37 at 0.8 eV and 16 at 2.3 eV. For light polarised along c, the ε₂ of the transitions between bands is already over 1 at 0.3 eV, the lowest energy that is looked at, so no onset is given. A clear window, in which it stays under 1 just above the plasmon, is looked for only where the plasmon lies under 5 eV.", "At 633 nm, by axis, ε is 6.3 + 15i across c and −14 + 5.9i along c. Depending on the polarisation, it reflects 44% across c and 83% along c, a contrast of 39 points.", "Between 0.5 and 5 eV, a small sphere of it in water absorbs with its most prominent peak at 2.76 eV, where its cross-section for each volume is 35 μm² per μm³ and ε is −3.0 + 5.5i for the polarisation that absorbs most. By 5 eV that cross-section has risen further, to 51. The sphere's plasmon needs ε₁ near −3.5 and a small ε₂.", "From 4.29 eV to 5.90 eV, ε₁ is negative for one polarisation and positive for another, and that is the widest of several such stretches. But to count as hyperbolic it has to be larger in size than ε₂ in both, and no such range is 0.05 eV wide. Within that stretch it comes nearest at 5.24 eV, where ε is 2.3 + 7.7i across c and −3.1 + 6.0i along c.", "The remaining notes are on the crystal's structure and ground state.", "The crystal lies 60 meV per atom above another structure of this formula, one from Alexandria in space group P6_3/mmc."]}, "run_times": {"this_property": ["r²SCAN single point with independent-particle optics (6 atoms, 704 k-points, 100 bands, k·p interpolation between the k-points): 70 s on 4 vCPUs (Intel Xeon)."]}}